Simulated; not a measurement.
{"property": "capture of carriers at a defect's level", "host": "β-Ga₂O₃", "formula": "Ga2O3", "space_group": "C2/m", "defect": "N on a site of O next to N on a site of O", "symbol": "N_O–N_O", "level": "(+2/+1)", "lies_on": "site 3 of O's 3 kinds (3 Ga at a mean 1.87 Å in the crystal) and site 3 of O's 3 kinds (3 Ga at a mean 1.87 Å in the crystal)", "method": "Every value is calculated by DFT, and not measured, in our plane-wave PAW DFT code. Each is under its method's name: the screened hybrid HSE06; DD-r²SCAN, which is r²SCAN with a share of 1/ε∞ = 0.265 of unscreened exact exchange; the middle-range hybrid HISS; or plain r²SCAN, whose gap is too narrow. The cell has 170 sites, on r²SCAN's lattice, with one mean-value k-point and smooth cutoffs centred on 510 eV (HSE06 and HISS) and 540 eV (DD-r²SCAN and r²SCAN). Each charge's start came from a search of many sites, shapes and spins in r²SCAN and HSE06, on an earlier build. HSE06 relaxed those starts. To find two states that a downhill path joins, one charge's structure is then given the other charge and relaxed. Each method relaxed both states at those spins, and followed each along the line through the minima, with closed shells kept unpolarised. Lower electronic states were searched for at both minima's structures, and not at the other points. The points take a looser SCF tolerance than the default, which moved a test's energy by under 0.2 meV. Where the carrier leaves its orbital on the defect, the difference of the two curves is extended as a straight line. Levels have Kumagai and Oba's correction (Phys. Rev. B 89, 195205), and count from that method's own band edges. The ions beyond the cell are added, as a second vibration that a point charge displaces, to the relaxation energies, Huang–Rhys factors, light, barriers and cross-sections. Cross-sections follow Alkauskas, Yan and Van de Walle (Phys. Rev. B 90, 075202), on each method's anharmonic curves. All take HSE06's electron–phonon coupling with the bands within 26 meV of the edge, uncorrected for the cell's charge, and a point charge's Sommerfeld factor at HSE06's harmonic mean mass. That analysis is by our own code. There is no spin–orbit coupling, dispersion term, vibrational entropy or narrowing of the gap by vibrations.", "lab_check": {"result": "This kind missed most of the marks that were set before it was compared with measurements. Only its levels passed. The figures are HSE06's, mostly for Si, Ge and GaN, and no gate oxide or silicon nitride was checked.", "levels": "Passed in HSE06 and DD-r²SCAN, and missed in the other two. 55 of 57 were found, and missed by 0.13 eV on average (10% of the gap), and by up to 0.67. DD-r²SCAN's missed by 0.13, HISS's by 0.18 and r²SCAN's by 0.28. Differences within a host missed by 0.14 eV, which is 90% of their mean size, though those over 0.2 eV had the right sign in 93% of pairs. The only three in oxides (Ga₂O₃ and ZnO) were all about 0.4 eV too shallow (34 to 71% of their depth). HSE06's gaps of GaN and AlN are 8% too narrow, and the other hybrids' 5 to 16% too wide. Oxides' gaps may be further off.", "relaxation_energies": "Missed. 20 were too large by 0.17 eV on average (53% of the measured mean), as an offset and not a factor, and the other hybrids' were larger still. In GaN about 0.07 eV of that comes from how the measured ones are defined. Changes within a host were good to 28%, and those over 0.1 eV had the right sign in 96% of pairs. Ten phonon energies were 37% too low, largely as they leave out the ions beyond the cell.", "light": "Missed. All 16 energies were too low, by 0.45 eV on average (17%; DD-r²SCAN's missed by 12% and HISS's by 11%) and by up to 1.3 in ZnO, though changes over 0.2 eV within a host all had the right sign. Ten widths in GaN were within 11% on average, but their order was unreliable.", "cross_sections": "Missed badly. 30 of 44 got a value. The 16 that release under three times their relaxation energy were off by a median factor of 10, and by up to 10⁵. The other 14 were off by a median factor of about 6,000, and by up to 10¹⁰ or more, nearly all too low, as were all 7 at attractive centres.", "barriers": "Missed. The cross-sections' own had a value for only 11, which missed by 0.02 eV on average, or as much as their size. Of the 16 classical barriers on the curves, 8 were under 0.1 eV, and the rest were 0.12 to 2.3 eV. So a high barrier or a small cross-section here doesn't show that the real capture is slow."}, "known_error": "A random sample, of 69 levels of 25 defects, was repeated in HSE06 in a cell about twice as large, at one k-point. In gaps over 2 eV the levels moved by 0.3% of the gap on average, the relaxation energies by 1.5% of their mean and the barriers by 5% of theirs. In narrower gaps those were 1.3%, 7% and 27%, the last mostly in a few cases. Cross-sections typically moved under twofold, but at worst by over 10⁵ (in Ge). By the later, fuller set of those repeats, about one in nine distances between the minima, and one in seven Huang–Rhys factors, moved by 10% or more. Searching 26 crossings in all coordinates changed their barriers by about 20% of their mean, and lowered 5 by over 0.1 eV. In a small cell, VASP's HSE06 repeated 172 sums of the two relaxation energies to 0.3% of their mean in the wider gaps, and to 0.5% in the narrower. In one more it ended in another electronic state, and was 55% higher. A barrier that rests on an extended curve is rough. Searching 61 defects again, with three times the random moves, found a lower state at 7 of their 183 stable charges (4%).", "definitions": "Q is the mass-weighted distance along the straight line from the higher charge's minimum (x = 0) to the lower's (x = 1). A charge's relaxation energy is its energy at the other's structure above its own minimum. Its phonon energy is from the cell's curvature along Q about that minimum, and its Huang–Rhys factor counts the phonons in its relaxation. A barrier on the curves is the least classical energy at which the two states meet, with the carrier at its band's edge. Tunnelling or a crossing off the line can make a real activation energy far lower, and a repulsive centre's field adds to it. Marcus's is (released − λ)²/4λ, for the mean relaxation energy λ, where the two are within twofold. A capture is inverted if it releases more than the final charge's relaxation energy. Light's energies are vertical ones, between the level and that band's edge. They're given where they lie in the gap and both charges keep the carrier on the defect, and don't show that it glows. A width is at half height, for a Gaussian. It takes one vibration along the line for all those in the cell, and so is narrower than they would give wherever soft and stiff ones both take part. A cross-section is for direct capture by many phonons alone, into one final structure, and is the coefficient over √(3kT/m), with the density-of-states mass. It leaves out capture through excited or hydrogen-like states, other vibrations, Auger capture and light, so a real one can be far larger. The carrier is taken to be in its band, though many oxides trap holes by themselves. A host's atom between the sites, with an empty site beside it, has sometimes just swung aside by about 1 Å, with its bonds whole. A small v is a vacancy.", "notes_with_values_in_HSE06_unless_they_name_another_method": ["In this host HSE06 traps a hole with no defect, about 0.24 eV from its band's edge. So a defect binds one only by as much as its level is deeper than that.", "Some of these results are doubtful; see the notes after them."], "band_gap_eV": {"HSE06": 4.21, "DD-r²SCAN": 5.54, "HISS": 5.39, "r²SCAN": 3.02}, "level_above_valence_band_eV": {"HSE06": 1.18, "DD-r²SCAN": 1.8, "HISS": 1.8, "r²SCAN": 0.26}, "distance_between_the_minima_u½Å": {"HSE06": 3.62, "DD-r²SCAN": 3.53, "HISS": 3.52, "r²SCAN": 3.6}, "longest_move_of_an_atom_Å": {"HSE06": 0.2, "DD-r²SCAN": 0.2, "HISS": 0.2, "r²SCAN": 0.21}, "part_of_each_relaxation_energy_from_ions_beyond_the_cell_eV": 0.3, "states": [{"charge": 2, "net_spin_μB": 0, "structure_in_HSE06": "One N lies 0.85 Å from a 3-fold site of O, with 1 N at 1.24 Å, 2 Ga at 2.02 to 2.03 Å and 2 O at 2.56 to 2.58 Å. One N lies 0.85 Å from a 3-fold site of O, with 1 N at 1.24 Å, 2 Ga at 2.02 to 2.03 Å and 2 O at 2.56 to 2.58 Å. Those two atoms are 1.24 Å apart.", "relaxation_energy_eV": {"HSE06": 1.51, "DD-r²SCAN": 1.63, "HISS": 1.71, "r²SCAN": 1.08}, "phonon_energy_meV": {"HSE06": 28, "DD-r²SCAN": 30, "HISS": 30, "r²SCAN": 26}, "Huang_Rhys_factor": {"HSE06": 47.0, "DD-r²SCAN": 48.0, "HISS": 50.0, "r²SCAN": 34.0}}, {"charge": 1, "net_spin_μB": 1, "structure_in_HSE06": "One N lies 0.73 Å from a 3-fold site of O, with 1 N at 1.37 Å and 3 Ga at 1.97 to 2.30 Å. One N lies 0.73 Å from a 3-fold site of O, with 1 N at 1.37 Å and 3 Ga at 1.97 to 2.30 Å. Those two atoms are 1.37 Å apart.", "relaxation_energy_eV": {"HSE06": 1.73, "DD-r²SCAN": 1.79, "HISS": 1.81, "r²SCAN": 1.6}, "phonon_energy_meV": {"HSE06": 32, "DD-r²SCAN": 33, "HISS": 34, "r²SCAN": 29}, "Huang_Rhys_factor": {"HSE06": 49.0, "DD-r²SCAN": 49.0, "HISS": 49.0, "r²SCAN": 48.0}}], "electron_capture": {"reaction": "N_O–N_O(+2) + e⁻ → N_O–N_O(+1)", "centre": "attractive", "energy_released_eV": {"HSE06": 3.03, "DD-r²SCAN": 3.74, "HISS": 3.59, "r²SCAN": 2.76}, "barrier_rests_on_an_extended_curve_in": "HSE06 and r²SCAN", "Marcus's_barrier_eV": {"HSE06": 0.31, "DD-r²SCAN": 0.6, "HISS": 0.47, "r²SCAN": 0.38}, "emitted_light_eV": {"HSE06": 1.3, "DD-r²SCAN": 1.95, "HISS": 1.78, "r²SCAN": 1.16}, "its_width_at_0_K_eV": {"HSE06": 0.59, "DD-r²SCAN": 0.61, "HISS": 0.61, "r²SCAN": 0.58}, "absorbed_light_that_frees_the_carrier_eV": {"DD-r²SCAN": 5.37, "HISS": 5.3}, "doubts_on_the_cross_section": "The coupling is that of one of several orbitals of nearly the same energy, so the carrier's own may differ. An attractive centre often captures much faster through its hydrogen-like states.", "direct_multiphonon_cross_section_at_300_K_cm²": {"HSE06": 3e-17, "DD-r²SCAN": 6.7e-21, "HISS": 9.4e-20, "r²SCAN": 1.2e-16}, "its_range_among_the_hybrids_in_decades": 3.7, "in_HSE06": {"coupling_eV_per_u½Å": 0.013, "coupling_taken_at": "N_O–N_O(+1)", "Sommerfeld_factor_at_300_K": 15.0, "coefficient_at_300_K_cm³_per_s": 6.8e-10, "cross_section_cm²": {"150 K": 6.7e-18, "450 K": 1e-16}, "its_activation_energy_near_300_K_eV": 0.08}}, "hole_capture": {"reaction": "N_O–N_O(+1) + h⁺ → N_O–N_O(+2)", "centre": "repulsive", "energy_released_eV": {"HSE06": 1.18, "DD-r²SCAN": 1.8, "HISS": 1.8, "r²SCAN": 0.26}, "barrier_on_the_curves_eV": {"HSE06": 0.02, "DD-r²SCAN": 0.01, "HISS": 0.0}, "Marcus's_barrier_eV": {"HSE06": 0.03, "DD-r²SCAN": 0.0, "HISS": 0.0, "r²SCAN": 0.22}, "emitted_light_eV": {"DD-r²SCAN": 0.17, "HISS": 0.09}, "absorbed_light_that_frees_the_carrier_eV": {"HSE06": 2.91, "DD-r²SCAN": 3.59, "HISS": 3.62, "r²SCAN": 1.86}, "doubts_on_the_cross_section": "With the coupling at N_O–N_O(+1) instead, HSE06 gives 8.2e-21 cm². A point charge overstates the repulsion of so heavy or weakly screened a carrier.", "direct_multiphonon_cross_section_at_300_K_cm²": {"HSE06": 1.3e-23, "DD-r²SCAN": 2.6e-23, "HISS": 2.7e-23, "r²SCAN": "under 1e-24"}, "its_range_among_the_hybrids_in_decades": 0.3, "in_HSE06": {"coupling_eV_per_u½Å": 0.0002, "coupling_taken_at": "N_O–N_O(+2)", "Sommerfeld_factor_at_300_K": 1.4e-05, "coefficient_at_300_K_cm³_per_s": 8.1e-17, "cross_section_cm²": {"150 K": "under 1e-24", "450 K": 6.4e-23}, "its_activation_energy_near_300_K_eV": 0.11}}, "agreement_between_methods": {"the_level_lies": {"in the gap's lower half": "HSE06, DD-r²SCAN, HISS and r²SCAN"}, "the_lower_barrier_on_the_curves_is": {"the hole's": "HSE06, DD-r²SCAN and HISS", "neither, within 0.05 eV or both too high": "r²SCAN"}, "the_electron's_capture_is": {"inverted": "HSE06, DD-r²SCAN, HISS and r²SCAN"}, "the_hole's_capture_is": {"not inverted": "HSE06 and r²SCAN", "inverted": "DD-r²SCAN and HISS"}, "range_of_λ_among_the_hybrids_as_percent_of_its_mean": 9}, "atoms_in_HSE06": {"orbital_that_takes_the_carrier": "By Löwdin's projections at x = 0.5 and one k-point, which can make like atoms differ, it has 36% on N2 (mostly p) and 36% on N1 (mostly p), and 0% on the half of the atoms that is furthest from the defect.", "bonds_and_near_distances_that_change_most_Å_from_+2_to_+1": ["Ga6–N2 2.681 → 2.304", "Ga5–N1 2.681 → 2.304", "N1–N2 1.239 → 1.366", "Ga5–O1 1.851 → 1.915", "Ga6–O2 1.851 → 1.915", "Ga4–N2 2.027 → 1.973"], "columns": "atom | place at x = 0, in Å from the defect's middle | move to x = 1, in Å | moments at x = 0 and 1, in μB | Bader charges likewise", "nearest_atoms": ["N1 | -0.09 0.00 -0.61 | 0.17 0.00 -0.07 | 0.00 0.34 | -0.60 -0.89", "N2 | 0.09 0.00 0.61 | -0.17 0.00 0.07 | 0.00 0.34 | -0.60 -0.89", "Ga1 | 0.80 -1.62 1.59 | -0.09 0.06 -0.01 | 0.00 0.02 | 1.92 1.92", "Ga2 | -0.80 1.62 -1.59 | 0.09 -0.06 0.01 | 0.00 0.02 | 1.92 1.92", "Ga3 | -0.79 -1.63 -1.60 | 0.08 0.06 0.01 | 0.00 0.02 | 1.92 1.92", "Ga4 | 0.79 1.63 1.60 | -0.08 -0.06 -0.01 | 0.00 0.02 | 1.92 1.92", "Ga5 | 2.55 -0.01 -1.06 | -0.20 0.01 0.06 | 0.00 0.04 | 2.00 2.00", "Ga6 | -2.55 0.01 1.06 | 0.20 -0.01 -0.06 | 0.00 0.04 | 2.00 2.00", "O1 | 4.27 -0.01 -0.37 | -0.11 0.00 0.00 | 0.00 0.00 | -1.35 -1.35", "O2 | -4.27 0.01 0.37 | 0.11 0.00 0.00 | 0.00 0.00 | -1.35 -1.35"]}, "curves_in_HSE06": {"columns": "x | Q in u½Å | the cell's energy in eV above its own minimum, of N_O–N_O(+2) | of N_O–N_O(+1). Brackets mark a point that the curve leaves out, as one charge's electrons are changing their state there or before it, and a dash one that wasn't obtained.", "points": ["-1.52 | -5.49 | 2.613 | –", "-1.10 | -3.99 | 1.395 | –", "-0.71 | -2.56 | 0.588 | (3.577)", "-0.33 | -1.20 | 0.134 | 2.399", "0.00 | 0.00 | 0.000 | 1.432", "0.25 | 0.91 | 0.079 | 0.833", "0.50 | 1.81 | 0.317 | 0.380", "0.75 | 2.72 | 0.704 | 0.097", "1.00 | 3.62 | 1.213 | 0.000", "1.30 | 4.71 | 1.912 | 0.145", "1.61 | 5.84 | (2.539) | 0.601", "1.94 | 7.01 | – | 1.385", "2.31 | 8.38 | – | (2.402)"]}, "host_crystal": {"primitive_cell_Å": ["0.0000 3.0398 0.0000", "-1.3888 0.0000 5.6410", "6.1283 -1.5199 0.0022"], "supercell_matrix": [[-2, -2, -1], [-4, 1, 0], [1, -1, -2]], "nearest_image_Å": 12.6, "means_over_directions_in_r²SCAN": {"optical_permittivity": 3.78, "static_permittivity": 11.0, "mean_longitudinal_optical_phonon_meV": 80}, "masses_of_one_band_and_valley_in_HSE06": {"electron": {"density_of_states": 0.27, "harmonic_mean": 0.27}, "hole": {"density_of_states": 3.7, "harmonic_mean": 3.6}}}, "notes_on_the_results": {"notes_with_values_in_HSE06_unless_they_name_another_method": ["This N_O–N_O(+2) lies 1.30 eV above the lowest that was found at that charge, which lies on site 1 of O's 3 kinds (3 Ga at a mean 1.91 Å in the crystal) and site 1 of O's 3 kinds (3 Ga at a mean 1.91 Å in the crystal). The level between the two charges' lowest states, which needs a change of site, is at 2.48 eV from the valence band's edge.", "At the other charge's structure N_O–N_O(+2) has a lower electronic state than the one whose values are given: by 0.17 eV in HSE06 (net spin 2 μB), 0.30 eV in DD-r²SCAN (net spin 2 μB), 0.18 eV in HISS (net spin 2 μB) and 0.23 eV in r²SCAN (net spin 2 μB).", "N_O–N_O(+1) is never the lowest charge (a negative U), by at least 0.60 eV: +2 and 0 are equal at 1.88 eV from the valence band's edge, though their lowest states and its own aren't all on one kind of site.", "In r²SCAN the curves leave out one or more points at or between the minima, from where the energy or slope breaks from their trend, so barriers beyond that are less sure."]}, "run_times": ["HSE06 relaxation and search for lower electronic states in our DFT code, 4 runs (170 atoms): 22 to 34 s each on one H100.", "HSE06 in our DFT code: both charges' relaxations, the points of both curves, and the searches for lower electronic states (170 atoms): 251 s on one H100.", "HSE06 relaxation of the perfect supercell, and band edges in the primitive cell, in our DFT code (170 atoms): 19 s on one H200.", "HSE06 electron–phonon couplings with the band edges in our DFT code (170 atoms): 152 s on one H100.", "DD-r²SCAN in our DFT code: both charges' relaxations, the points of both curves, and the searches for lower electronic states (170 atoms): 426 s on one H100.", "DD-r²SCAN relaxation of the perfect supercell, and band edges in the primitive cell, in our DFT code (170 atoms): 17 s on one H200.", "HISS in our DFT code: both charges' relaxations, the points of both curves, and the searches for lower electronic states (170 atoms): 446 s on one H100.", "HISS relaxation of the perfect supercell, and band edges in the primitive cell, in our DFT code (170 atoms): 51 s on one H200.", "r²SCAN in our DFT code: both charges' relaxations, the points of both curves, and the searches for lower electronic states (170 atoms): 1,611 s on 32 vCPUs (AMD EPYC 9755).", "r²SCAN relaxation of the perfect supercell, and band edges in the primitive cell, in our DFT code (170 atoms): 20 s on 32 vCPUs (AMD EPYC)."]}